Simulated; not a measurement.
{"formula": "K3PuNb2O9", "space_group": "P-3m1", "property": "refractive index and optical absorption", "method": {"name": "r²SCAN by independent particles, moved to HSE06's gap, without excitons, local fields, phonons or spin–orbit coupling", "program": "dft", "known_error": "We have no test on magnets, and in our tests on 54 other crystals with direct gaps over 1.2 eV, it missed the refractive index measured below the gap by 3% on average."}, "notes": ["Spin–orbit coupling, which is left out, splits a partly filled f shell, and may change the gap and this spectrum markedly.", "The onsets share the error of HSE06's gap. We have no test on such magnets, and in our tests on four magnetic dioxides of actinides HSE06 missed the measured gap by 0.3 eV on average.", "The remaining notes are on the crystal's structure and ground state.", "A partly filled 5f shell has several states in r²SCAN, and a calculation can end in one that is up to 0.1 eV per atom above the lowest, with another gap and another ranking of the magnetic orders.", "r²SCAN puts the filled 5f levels of plutonium too high and the empty ones too low, so the real gap may be much wider than r²SCAN's, as it was by 1.5 to 2 eV in our tests of three dioxides.", "r²SCAN can choose the wrong magnetic order, or give one to a crystal that really has none."], "caution": "Some of these results are doubtful; see the notes after them.", "structure": {"cell": {"a": 5.769, "c": 7.087}, "sites": [["K", "1a", 0, 0, 0], ["K", "2d", "1/3", "2/3", 0.3313], ["Pu", "1b", 0, 0, 0.5], ["Nb", "2d", "1/3", "2/3", 0.8412], ["O", "3e", 0.5, 0, 0], ["O", "6i", 0.1726, 0.8274, 0.6764]], "relaxed_in": "r²SCAN", "starting_structure": "a calculated one from the Alexandria database"}, "values": {"refractive_index_at_long_wavelengths": 2.19, "electronic_permittivity": 4.82, "refractive_index_at_589_nm": 2.29, "birefringence_at_long_wavelengths": 0.009, "birefringence_at_589_nm": 0.014, "abbe_number": null, "onset_of_direct_absorption_at_1_per_μm_eV": 3.28, "onset_above_band_gap_eV": 0.62, "onset_of_direct_absorption_at_10_per_μm_eV": 3.97, "direct_absorption_at_589_nm_per_μm": 0, "efficiency_of_an_ideal_solar_cell_0.5_μm_thick_by_direct_absorption_percent": 3.4}, "ground_state": {"method": "r²SCAN", "program": "dft", "energy_above_hull_meV_per_atom": 29, "magnetic_order": "antiferromagnetic"}, "notes_on_the_results": {"notes": ["Every transition is moved up by 1.46 eV, which makes the least direct gap 2.67 eV, as in HSE06. That is also its band gap, to within 0.02 eV.", "The transition across r²SCAN's least direct gap is forbidden or nearly so: its Kane energy 2|p|²/m is under 0.01 eV. The first transition at that point whose mean Kane energy is 1 eV or more lies 2.58 eV higher.", "Direct absorption that is under 1 per μm, but can still matter in a thick piece, begins at the least direct gap of 2.67 eV.", "Some polarisation reaches 1 per μm at 2.78 eV, but from 2.84 to 3.18 eV none does, and only at 3.41 eV do they all. In between, the strongest absorption falls back to 0.09 per μm, at 3.03 eV.", "Up to 10 eV, the mean ε₂, smoothed by 0.1 eV, has peaks of 0.48 at 3.5 eV and 8.7 at 5.8 eV.", "The mean index rises by 0.0788 from 656 to 486 nm, for an Abbe number of 16.3, which doesn't count, since the crystal absorbs at or near those wavelengths.", "Sunlight (AM1.5G) offers 4.5 mA/cm² above the band gap of 2.65 eV, of which a film 500 nm thick on a mirror, with no reflection at its front, absorbs 1.6. With only the radiative loss of a perfect absorber with that gap, a film's efficiency would be 3.4%. That is as uncertain as the absorption near the edge.", "The shift exceeds the gap that it corrects, so the strength of the absorption near the edge is uncertain. Where that absorption is strong, the index is uncertain too, even at long wavelengths. In a magnet one shift for all transitions is crude, and those within an ion's own shell, which colour many such crystals, are missing. Its magnetic order, with its orbitals, has less symmetry than the given structure, and so adds to any difference between polarisations. Domains, or warmth, would average that part out. With Pu, spin–orbit coupling could lower the edge by anything from almost nothing to about 1.2 eV, and no value from this spectrum is corrected for that. If p, d or f levels of Pu form a band edge, spin–orbit coupling mixes them, which can brighten a weak or forbidden transition, though not one that parity forbids, and can shrink the spread between polarisations. r²SCAN misplaces the f levels of Pu, so the transitions from or to them are unreliable.", "The order of its spins splits polarisations that the given structure makes alike, so the spread of the onsets is unsure, and the birefringence may owe something to that order.", "A weaker band lies below the main absorption, and the onset at 1 per μm may be either's.", "The remaining notes are on the crystal's structure and ground state.", "The ground state's moments on plutonium are the spins alone, without the orbital moments that spin–orbit coupling brings. The real moments on plutonium, and their order, may be quite different, or they may vanish.", "A distortion to a lower symmetry shifts atoms by up to 0.01 Å, which is averaged out in the structure that is given."]}, "run_times": {"this_property": ["HSE06 single point with band energies, 2 runs (30 atoms, 18 k-points, bands at 7 k-points, spin-polarised): 52 to 93 min each on 16 vCPUs (Intel Xeon).", "PBEsol+U single point, 2 runs (30 atoms, 8 k-points, spin-polarised): 77 to 90 s each on 4 vCPUs (Intel Xeon).", "PBEsol+U search for the lowest filling of the orbitals (30 atoms, 8 k-points, spin-polarised, light settings): 3.5 min on 4 vCPUs (Intel Xeon).", "r²SCAN single point with independent-particle optics, with its SCF unconverged, 4 runs (30 atoms, 96 k-points, spin-polarised): from 8.8 min to 28 min (both of those: 1 k-point for the optics, 83 empty bands) on 16 vCPUs (Intel Xeon), summing to 62 min.", "r²SCAN single point with independent-particle optics, 2 runs (30 atoms, 96 k-points, spin-polarised): 16 min (1 k-point for the optics, 83 empty bands) and 33 min (133 empty bands, k·p interpolation between the k-points) on 32 vCPUs (Intel Xeon).", "Together these used 82 vCPU-hours."]}}